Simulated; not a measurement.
{"formula": "Sr3CoInO6", "space_group": "R-3c", "property": "dielectric response", "method": {"name": "r²SCAN+U (U = 2.3 eV on Co) perturbation theory, at 0 K", "program": "dft", "known_error": "In our tests against measurements, in r²SCAN without a U, electronic permittivities under 5, in transition metals' compounds, were typically 10% off (4 crystals), and static ones under 20 were 4% off (85, mostly measured at room temperature)."}, "notes": ["The indices and the reflectance, at normal incidence, hold well below the gap and above the vibrations, and the polarisability is by Clausius and Mossotti's relation. A single permittivity is a mean over directions, and the single index and the reflectance follow from the mean electronic permittivity. The principal indices are listed lowest first, and the birefringence is their spread.", "Tensors have x along a and y in the plane of a and b, and a Born tensor is that of the atom at its site's listed position, with a row for each direction of the field.", "The listed frequencies are harmonic, at Γ and transverse, with each degenerate set given once. Stability away from Γ wasn't calculated.", "The remaining notes are on the crystal's structure and ground state.", "In a compound of low-spin Fe, Co or Ni without moments, the gap in r²SCAN+U can be too wide as well as too narrow."], "caution": "Some of these results are doubtful; see the notes after them.", "structure": {"cell": {"a": 9.592, "c": 11.058}, "sites": [["Sr", "18e", 0.3684, 0, 0.25], ["Co", "6b", 0, 0, 0], ["In", "6a", 0, 0, 0.25], ["O", "36f", 0.0208, 0.171, 0.3911]], "relaxed_in": "r²SCAN+U (U = 2.3 eV on Co)", "starting_structure": "a guess, made by putting other elements into another crystal's structure, and relaxing or resizing it with learned potentials"}, "values": {"static_permittivity": 12.1, "electronic_permittivity": 4.27, "ionic_permittivity": 7.84, "refractive_index": 2.07, "principal_refractive_indices": [2.008, 2.008, 2.181], "birefringence": 0.173, "reflectance_below_the_gap": 0.121, "electronic_polarisability_Å3_per_formula_unit": 18.3, "static_permittivity_tensor": [[11.9, 0, 0], [0, 11.9, 0], [0, 0, 12.6]], "electronic_permittivity_tensor": [[4.03, 0, 0], [0, 4.03, 0], [0, 0, 4.76]], "born_charges_e": [{"site": "Sr", "mean": 2.58, "tensor": [[2.58, 0, 0], [0, 2.86, 0.35], [0, 0.25, 2.29]]}, {"site": "Co", "mean": 1.89, "tensor": [[1.58, -0.03, 0], [0.03, 1.58, 0], [0, 0, 2.5]]}, {"site": "In", "mean": 2.97, "tensor": [[2.21, 0, 0], [0, 2.21, 0], [0, 0, 4.48]]}, {"site": "O", "mean": -2.1, "tensor": [[-1.74, 0.36, -0.11], [0.31, -2.25, 0.23], [-0.17, 0.32, -2.31]]}], "infrared_active_frequencies_cm-1": [127, 132, 139, 167, 176, 201, 211, 281, 298, 370, 389, 406, 446, 451, 474, 492, 520], "permittivity_that_each_adds": [0.01, 0.04, 0.46, 0.01, 0.43, 1.09, 2.53, 0.15, 1.28, 0.0, 0.02, 0.11, 0.04, 0.6, 0.74, 0.1, 0.22], "other_optical_frequencies_cm-1": [109, 122, 122, 127, 164, 166, 178, 206, 220, 234, 240, 280, 293, 310, 317, 401, 435, 464, 473, 483, 502, 505, 556, 560, 585], "highest_polar_longitudinal_frequency_cm-1": 596}, "ground_state": {"method": "r²SCAN+U", "program": "dft", "energy_above_hull_meV_per_atom": 0, "magnetic_order": "none"}, "notes_on_the_results": {"notes": ["The k-mesh may be coarse for the vibrations. It wasn't refined further, since a small error in their forces would change the static permittivity by under 4%.", "Of the 7.84 that the ions add to the mean permittivity, 2.53 comes from the vibration at 211 cm⁻¹ (kinetic energy 37% Sr, 30% O and 29% Co), 1.28 from that at 298 cm⁻¹ (45% O, 35% In and 17% Co) and 1.09 from that at 201 cm⁻¹ (48% Co, 41% O and 11% Sr). The lowest vibration that adds 0.1 or more is at 139 cm⁻¹ (53% Sr, 28% In and 12% Co), and adds 0.46. The polar vibrations' mean frequency, weighted by what each adds and taken over inverse squares, is 231 cm⁻¹.", "The lowest optical vibration's kinetic energy is 62% In and 30% Sr, and the highest one's 100% O.", "The structure's symmetry forbids piezoelectricity."]}, "run_times": {"this_property": ["r²SCAN+U DFPT Γ-point phonons, permittivity and Born charges with their ground state (22 atoms, 32 k-points, further k-points of its own for the field's response): 26 s on 16 vCPUs (AMD EPYC)."]}}